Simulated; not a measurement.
{"formula": "Ca2Zn2P3", "space_group": "C2/m", "property": "spin–orbit splittings at the band edges", "method": {"name": "r²SCAN with spin–orbit coupling", "program": "dft", "known_error": "In our tests on 11 semiconductors with no atom heavier than tellurium, r²SCAN's split-off energies were typically 5% under the measured ones (in Carrier and Wei, arXiv:cond-mat/0403409), while its gaps are usually too narrow, and its spin splittings have had only one test against measurement (Sakano et al., arXiv:1205.3005)."}, "notes": ["The bands, and so the gap, were made self-consistent with spin–orbit coupling, with no atom moved.", "The crystal has an inversion, which with time reversal keeps every level twofold, so no band's spins are split.", "Coordinates of k are in the reciprocal axes of the conventional cell."], "values": {"r²SCAN_gap_without_the_coupling_eV": 0.6, "r²SCAN_gap_with_the_coupling_eV": 0.59, "valence_top_at": "near k = (0.67, 0, 0.08)", "conduction_bottom_at": "near k = (0.7, 0, −0.12)", "valence_spin_splitting_meV": 0, "valence_spin_splitting_coefficient_α_eV_Å": 0, "conduction_spin_splitting_meV": 0, "conduction_spin_splitting_coefficient_α_eV_Å": 0}, "structure": {"cell": {"a": 15.193, "b": 4.037, "c": 11.211, "beta": 126.17}, "sites": [["Ca", "4i", 0.1105, 0, 0.4558], ["Ca", "4i", 0.2314, 0, 0.8328], ["Zn", "4i", 0.0904, 0, 0.1544], ["Zn", "4i", 0.4582, 0, 0.1863], ["P", "4i", 0.1159, 0, 0.9626], ["P", "4i", 0.3464, 0, 0.6977], ["P", "4i", 0.4259, 0, 0.3814]], "relaxed_in": "r²SCAN", "starting_structure": "a calculated one, made by putting other elements into a structure from the Materials Project or the Crystallography Open Database and relaxing it with the learned potential PET-OMat"}, "ground_state": {"method": "r²SCAN", "program": "dft", "energy_above_hull_meV_per_atom": 14, "magnetic_order": "none"}, "notes_on_the_results": {"notes": ["Without the coupling, neither edge is a threefold level that lies clear of the other bands, so no split-off energy is given.", "The remaining notes are on the crystal's structure and ground state.", "At its size, the gap in r²SCAN is typically 20 to 40% too narrow, by our tests, and can be under half the real one."]}, "run_times": {"this_property": ["r²SCAN+SOC single point with band energies (14 atoms, 81 k-points, with a search for the band edges over many further k-points): 29 s on 16 vCPUs (AMD EPYC)."]}}